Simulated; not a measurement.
{"formula": "CdCN3H6I3", "space_group": "Cc", "property": "Raman spectrum", "method": {"name": "harmonic modes at Γ, from force constants by displacements in r²SCAN+rVV10, and Born charges and Raman tensors by perturbation theory in r²SCAN, with Placzek's formula for a powder's areas at 532 nm and 300 K, off resonance", "program": "The DFT code, with our own scripts for the modes, their symmetries and their areas", "known_error": "In our tests on 40 insulators, half of 110 measured Raman lines were met within 1.4%, and nine in ten within 7%; the line of largest area was the one that is measured strongest in 8 of 10 crystals (whose spectra we took from memory), and no efficiency was set against a measured one."}, "notes": ["Strongest means of largest area. Widths aren't calculated, and a narrow line may stand taller.", "Only a few kinds of bond are examined in naming a mode's motion, so it may also stretch others.", "Polar modes are given at their transverse frequencies, with only the Raman area that is scattered within about 15 cm⁻¹ of those. Their longitudinal and oblique waves scatter at other frequencies, and are left out of the lines, the total and the shares.", "Stability away from Γ wasn't calculated.", "The values leave out spin–orbit coupling.", "The remaining notes are on the crystal's structure and ground state.", "The gap in r²SCAN+rVV10 is typically 20 to 30% too narrow, by our tests.", "With spin–orbit coupling a gap in r²SCAN+rVV10 is usually too narrow, so it needn't be nearer the real one than the gap without."], "caution": "Some of these results are doubtful; see the notes after them.", "values": {"lines_allowed_by_symmetry": 81, "strongest_line_cm-1": 114, "strongest_line_percent_of_area": 16, "strongest_line_efficiency_1e-9_per_cm_per_sr": 210, "total_efficiency_1e-9_per_cm_per_sr": 1300, "lines": [{"frequency_cm-1": 19, "symmetry": "A″", "area_percent_of_strongest": null, "kinetic_energy_and_motion": "I 70%, N 20%"}, {"frequency_cm-1": 26, "symmetry": "A′", "area_percent_of_strongest": null, "kinetic_energy_and_motion": "I 68%, Cd 26%"}, {"frequency_cm-1": 27, "symmetry": "A″", "area_percent_of_strongest": null, "kinetic_energy_and_motion": "I 81%"}, {"frequency_cm-1": 33, "symmetry": "A′", "area_percent_of_strongest": null, "kinetic_energy_and_motion": "I 83%"}, {"frequency_cm-1": 35, "symmetry": "A″", "area_percent_of_strongest": null, "kinetic_energy_and_motion": "I 57%, Cd 36%"}, {"frequency_cm-1": 38, "symmetry": "A′", "area_percent_of_strongest": null, "kinetic_energy_and_motion": "I 77%"}, {"frequency_cm-1": 40, "symmetry": "A″", "area_percent_of_strongest": null, "kinetic_energy_and_motion": "I 68%, N 19%"}, {"frequency_cm-1": 41, "symmetry": "A′", "area_percent_of_strongest": null, "kinetic_energy_and_motion": "I 66%, Cd 21%"}, {"frequency_cm-1": 45, "symmetry": "A′", "area_percent_of_strongest": null, "kinetic_energy_and_motion": "I 75%, Cd 19%"}, {"frequency_cm-1": 45, "symmetry": "A″", "area_percent_of_strongest": null, "kinetic_energy_and_motion": "I 58%, N 27%"}, {"frequency_cm-1": 50, "symmetry": "A″", "area_percent_of_strongest": null, "kinetic_energy_and_motion": "I 49%, Cd 36%"}, {"frequency_cm-1": 51, "symmetry": "A′", "area_percent_of_strongest": 6, "kinetic_energy_and_motion": "N 54%, I 24%"}, {"frequency_cm-1": 51, "symmetry": "A′", "area_percent_of_strongest": 23, "kinetic_energy_and_motion": "I 69%, N 20%"}, {"frequency_cm-1": 57, "symmetry": "A″", "area_percent_of_strongest": 12, "kinetic_energy_and_motion": "I 72%, Cd 16%"}, {"frequency_cm-1": 66, "symmetry": "A″", "area_percent_of_strongest": 51, "kinetic_energy_and_motion": "N 50%, I 32%"}, {"frequency_cm-1": 67, "symmetry": "A′", "area_percent_of_strongest": 17, "kinetic_energy_and_motion": "N 58%, I 25%"}, {"frequency_cm-1": 73, "symmetry": "A″", "area_percent_of_strongest": "<1", "kinetic_energy_and_motion": "I 62%, N 25%"}, {"frequency_cm-1": 86, "symmetry": "A′", "area_percent_of_strongest": 7, "kinetic_energy_and_motion": "N 74%, H 15%; turns CH₆N₃ groups"}, {"frequency_cm-1": 87, "symmetry": "A″", "area_percent_of_strongest": 3, "kinetic_energy_and_motion": "N 72%, H 15%; turns CH₆N₃ groups"}, {"frequency_cm-1": 102, "symmetry": "A″", "area_percent_of_strongest": 16, "kinetic_energy_and_motion": "N 72%, H 16%; turns CH₆N₃ groups"}, {"frequency_cm-1": 105, "symmetry": "A′", "area_percent_of_strongest": 10, "kinetic_energy_and_motion": "N 60%, I 16%"}, {"frequency_cm-1": 105, "symmetry": "A″", "area_percent_of_strongest": 8, "kinetic_energy_and_motion": "N 57%, I 19%; shifts CH₆N₃ groups"}, {"frequency_cm-1": 107, "symmetry": "A′", "area_percent_of_strongest": 11, "kinetic_energy_and_motion": "N 64%"}, {"frequency_cm-1": 114, "symmetry": "A′", "area_percent_of_strongest": 100, "kinetic_energy_and_motion": "I 59%, Cd 31%; stretches Cd–I"}, {"frequency_cm-1": 118, "symmetry": "A′", "area_percent_of_strongest": 99, "kinetic_energy_and_motion": "I 82%; stretches Cd–I"}, {"frequency_cm-1": 120, "symmetry": "A″", "area_percent_of_strongest": 9, "kinetic_energy_and_motion": "N 50%, I 30%"}, {"frequency_cm-1": 122, "symmetry": "A′", "area_percent_of_strongest": 23, "kinetic_energy_and_motion": "N 60%, H 16%, I 15%"}, {"frequency_cm-1": 123, "symmetry": "A″", "area_percent_of_strongest": 3, "kinetic_energy_and_motion": "I 74%, N 17%"}, {"frequency_cm-1": 131, "symmetry": "A″", "area_percent_of_strongest": 5, "kinetic_energy_and_motion": "I 55%, Cd 44%; stretches Cd–I"}, {"frequency_cm-1": 145, "symmetry": "A″", "area_percent_of_strongest": 4, "kinetic_energy_and_motion": "Cd 51%, I 48%; stretches Cd–I"}, {"frequency_cm-1": 148, "symmetry": "A′", "area_percent_of_strongest": 12, "kinetic_energy_and_motion": "Cd 55%, I 42%; stretches Cd–I"}, {"frequency_cm-1": 159, "symmetry": "A″", "area_percent_of_strongest": 1, "kinetic_energy_and_motion": "Cd 59%, I 40%; stretches Cd–I"}, {"frequency_cm-1": 160, "symmetry": "A′", "area_percent_of_strongest": 5, "kinetic_energy_and_motion": "Cd 58%, I 42%; stretches Cd–I"}, {"frequency_cm-1": 287, "symmetry": "A′", "area_percent_of_strongest": "<1", "kinetic_energy_and_motion": "H 92%; bends CH₆N₃ groups"}, {"frequency_cm-1": 299, "symmetry": "A″", "area_percent_of_strongest": "<1", "kinetic_energy_and_motion": "H 87%; bends CH₆N₃ groups"}, {"frequency_cm-1": 311, "symmetry": "A″", "area_percent_of_strongest": 2, "kinetic_energy_and_motion": "H 97%; bends CH₆N₃ groups"}, {"frequency_cm-1": 315, "symmetry": "A′", "area_percent_of_strongest": 2, "kinetic_energy_and_motion": "H 90%; bends CH₆N₃ groups"}, {"frequency_cm-1": 384, "symmetry": "A′", "area_percent_of_strongest": 5, "kinetic_energy_and_motion": "H 86%; bends CH₆N₃ groups"}, {"frequency_cm-1": 391, "symmetry": "A″", "area_percent_of_strongest": 3, "kinetic_energy_and_motion": "H 84%; bends CH₆N₃ groups"}, {"frequency_cm-1": 461, "symmetry": "A″", "area_percent_of_strongest": 8, "kinetic_energy_and_motion": "H 84%, N 15%; bends CH₆N₃ groups"}, {"frequency_cm-1": 480, "symmetry": "A′", "area_percent_of_strongest": 7, "kinetic_energy_and_motion": "H 85%; bends CH₆N₃ groups"}, {"frequency_cm-1": 504, "symmetry": "A′", "area_percent_of_strongest": 2, "kinetic_energy_and_motion": "N 50%, H 41%; bends CH₆N₃ groups"}, {"frequency_cm-1": 504, "symmetry": "A″", "area_percent_of_strongest": 3, "kinetic_energy_and_motion": "N 50%, H 41%; bends CH₆N₃ groups"}, {"frequency_cm-1": 517, "symmetry": "A′", "area_percent_of_strongest": 7, "kinetic_energy_and_motion": "N 49%, H 42%; bends CH₆N₃ groups"}, {"frequency_cm-1": 518, "symmetry": "A″", "area_percent_of_strongest": 3, "kinetic_energy_and_motion": "N 50%, H 41%; bends CH₆N₃ groups"}, {"frequency_cm-1": 615, "symmetry": "A″", "area_percent_of_strongest": "<1", "kinetic_energy_and_motion": "H 98%; bends CH₆N₃ groups"}, {"frequency_cm-1": 622, "symmetry": "A′", "area_percent_of_strongest": 2, "kinetic_energy_and_motion": "H 97%; bends CH₆N₃ groups"}, {"frequency_cm-1": 627, "symmetry": "A″", "area_percent_of_strongest": 2, "kinetic_energy_and_motion": "H 95%; bends CH₆N₃ groups"}, {"frequency_cm-1": 627, "symmetry": "A′", "area_percent_of_strongest": 4, "kinetic_energy_and_motion": "H 96%; bends CH₆N₃ groups"}, {"frequency_cm-1": 716, "symmetry": "A″", "area_percent_of_strongest": "<1", "kinetic_energy_and_motion": "C 79%; bends CH₆N₃ groups"}, {"frequency_cm-1": 716, "symmetry": "A′", "area_percent_of_strongest": "<1", "kinetic_energy_and_motion": "C 79%; bends CH₆N₃ groups"}, {"frequency_cm-1": 1026, "symmetry": "A″", "area_percent_of_strongest": "<1", "kinetic_energy_and_motion": "N 81%, H 19%; stretches C–N symmetrically"}, {"frequency_cm-1": 1027, "symmetry": "A′", "area_percent_of_strongest": 18, "kinetic_energy_and_motion": "N 82%, H 18%; stretches C–N symmetrically"}, {"frequency_cm-1": 1041, "symmetry": "A′", "area_percent_of_strongest": "<1", "kinetic_energy_and_motion": "H 82%, N 17%; bends CH₆N₃ groups"}, {"frequency_cm-1": 1044, "symmetry": "A″", "area_percent_of_strongest": "<1", "kinetic_energy_and_motion": "H 82%, N 18%; bends CH₆N₃ groups"}, {"frequency_cm-1": 1119, "symmetry": "A′", "area_percent_of_strongest": 1, "kinetic_energy_and_motion": "H 63%, N 35%; bends CH₆N₃ groups"}, {"frequency_cm-1": 1122, "symmetry": "A″", "area_percent_of_strongest": "<1", "kinetic_energy_and_motion": "H 63%, N 35%; bends CH₆N₃ groups"}, {"frequency_cm-1": 1139, "symmetry": "A″", "area_percent_of_strongest": "<1", "kinetic_energy_and_motion": "H 65%, N 33%; bends CH₆N₃ groups"}, {"frequency_cm-1": 1141, "symmetry": "A′", "area_percent_of_strongest": 2, "kinetic_energy_and_motion": "H 64%, N 33%; bends CH₆N₃ groups"}, {"frequency_cm-1": 1562, "symmetry": "A′", "area_percent_of_strongest": 2, "kinetic_energy_and_motion": "H 76%, C 22%; bends CH₆N₃ groups"}, {"frequency_cm-1": 1562, "symmetry": "A″", "area_percent_of_strongest": 8, "kinetic_energy_and_motion": "H 76%, C 22%; bends CH₆N₃ groups"}, {"frequency_cm-1": 1567, "symmetry": "A′", "area_percent_of_strongest": 7, "kinetic_energy_and_motion": "H 77%, C 21%; bends CH₆N₃ groups"}, {"frequency_cm-1": 1569, "symmetry": "A″", "area_percent_of_strongest": 2, "kinetic_energy_and_motion": "H 75%, C 24%; bends CH₆N₃ groups"}, {"frequency_cm-1": 1648, "symmetry": "A″", "area_percent_of_strongest": "<1", "kinetic_energy_and_motion": "H 86%; bends CH₆N₃ groups"}, {"frequency_cm-1": 1650, "symmetry": "A′", "area_percent_of_strongest": 2, "kinetic_energy_and_motion": "H 85%; bends CH₆N₃ groups"}, {"frequency_cm-1": 1666, "symmetry": "A′", "area_percent_of_strongest": "<1", "kinetic_energy_and_motion": "C 45%, N 28%, H 27%; stretches C–N antisymmetrically"}, {"frequency_cm-1": 1671, "symmetry": "A″", "area_percent_of_strongest": "<1", "kinetic_energy_and_motion": "C 46%, N 29%, H 25%; stretches C–N antisymmetrically"}, {"frequency_cm-1": 1678, "symmetry": "A′", "area_percent_of_strongest": "<1", "kinetic_energy_and_motion": "C 46%, N 29%, H 25%; stretches C–N antisymmetrically"}, {"frequency_cm-1": 1682, "symmetry": "A″", "area_percent_of_strongest": "<1", "kinetic_energy_and_motion": "C 43%, N 28%, H 28%; stretches C–N antisymmetrically"}, {"frequency_cm-1": 3454, "symmetry": "A′", "area_percent_of_strongest": 6, "kinetic_energy_and_motion": "H 96%; stretches N–H symmetrically"}, {"frequency_cm-1": 3454, "symmetry": "A″", "area_percent_of_strongest": 9, "kinetic_energy_and_motion": "H 96%; stretches N–H symmetrically"}, {"frequency_cm-1": 3479, "symmetry": "A′", "area_percent_of_strongest": 20, "kinetic_energy_and_motion": "H 96%; stretches N–H symmetrically"}, {"frequency_cm-1": 3479, "symmetry": "A″", "area_percent_of_strongest": 9, "kinetic_energy_and_motion": "H 96%; stretches N–H symmetrically"}, {"frequency_cm-1": 3523, "symmetry": "A′", "area_percent_of_strongest": 34, "kinetic_energy_and_motion": "H 96%; stretches N–H symmetrically"}, {"frequency_cm-1": 3526, "symmetry": "A″", "area_percent_of_strongest": 3, "kinetic_energy_and_motion": "H 96%; stretches N–H symmetrically"}, {"frequency_cm-1": 3572, "symmetry": "A′", "area_percent_of_strongest": 3, "kinetic_energy_and_motion": "H 90%; stretches N–H antisymmetrically"}, {"frequency_cm-1": 3573, "symmetry": "A″", "area_percent_of_strongest": 3, "kinetic_energy_and_motion": "H 90%; stretches N–H antisymmetrically"}, {"frequency_cm-1": 3596, "symmetry": "A″", "area_percent_of_strongest": 4, "kinetic_energy_and_motion": "H 90%; stretches N–H antisymmetrically"}, {"frequency_cm-1": 3597, "symmetry": "A′", "area_percent_of_strongest": 4, "kinetic_energy_and_motion": "H 90%; stretches N–H antisymmetrically"}, {"frequency_cm-1": 3638, "symmetry": "A′", "area_percent_of_strongest": 2, "kinetic_energy_and_motion": "H 90%; stretches N–H antisymmetrically"}, {"frequency_cm-1": 3638, "symmetry": "A″", "area_percent_of_strongest": 3, "kinetic_energy_and_motion": "H 90%; stretches N–H antisymmetrically"}], "optical_modes_by_where_symmetry_allows_them": {"Raman and infrared": "40A′ + 41A″"}, "mean_electronic_permittivity": 3.37}, "structure": {"cell": {"a": 8.247, "b": 16.188, "c": 8.092, "beta": 106.2}, "sites": [["Cd", "4a", 0, 0.0463, 0], ["C", "4a", 0.0376, 0.3182, 0.5825], ["N", "4a", 0.0177, 0.355, 0.431], ["N", "4a", 0.0175, 0.3611, 0.7153], ["N", "4a", 0.082, 0.2391, 0.6022], ["H", "4a", 0.0162, 0.331, 0.8244], ["H", "4a", 0.0224, 0.3215, 0.327], ["H", "4a", 0.0939, 0.2109, 0.7161], ["H", "4a", 0.11, 0.2065, 0.5075], ["H", "4a", 0.4624, 0.0825, 0.1946], ["H", "4a", 0.4701, 0.0871, 0.9118], ["I", "4a", 0.0559, 0.2121, 0.0782], ["I", "4a", 0.2828, 0.0477, 0.5056], ["I", "4a", 0.295, 0.4504, 0.1498]], "relaxed_in": "r²SCAN+rVV10", "starting_structure": "a calculated one from the Materials Project"}, "ground_state": {"method": "r²SCAN+rVV10", "program": "dft", "energy_above_hull_meV_per_atom": 14, "magnetic_order": "none"}, "notes_on_the_results": {"notes": ["Its lines under 50 cm⁻¹ aren't counted among the strongest, in the shares or in the efficiencies. They lie close to the laser's own line, and their areas go nearly as the inverse square of an unsure frequency. As calculated, and in percent of the strongest line above 50 cm⁻¹, those areas are 59 at 19, 30 at 26, 8 at 27, 22 at 33, 18 at 35, 17 at 38, 18 at 40, 150 at 41, 18 at 45, 25 at 45 and 20 at 50 cm⁻¹.", "The line at 118 cm⁻¹ is 99% as strong as the strongest, so a small error could make them change places.", "In the vibration at 114 cm⁻¹, with the largest move of an atom taken as 0.1 Å, the first-order changes of length include −0.04 to +0.17 Å for Cd–I (2.77 to 2.87 Å long, and changing most at 2.87).", "For the three strongest lines above 50 cm⁻¹, the sites with at least 15% of the kinetic energy are: I3 (49%) and Cd (31%) in the A′ line at 114 cm⁻¹; I3 (42%) and I1 (27%) in the A′ line at 118 cm⁻¹; N1 (47%) and I2 (20%) in the A″ line at 66 cm⁻¹. An element's sites are numbered in the structure's order.", "The lowest frequency is too near zero to tell whether the crystal would distort, since for such a vibration a real one under 20 cm⁻¹ can't be told from an imaginary one."]}, "run_times": {"this_property": ["r²SCAN+rVV10 finite-difference Γ-point phonons with their ground state (28 atoms, 3×3×3 k-mesh): 6.9 min on 16 vCPUs (AMD EPYC).", "r²SCAN DFPT permittivity and Born charges with their ground state (28 atoms, 3×3×3 k-mesh, further k-points of its own for the field's response): 43 s on 16 vCPUs (AMD EPYC).", "r²SCAN DFPT Raman tensors and χ⁽²⁾ with their ground state (28 atoms, 2×2×2 k-mesh, 4×4×4 k-mesh for the density and further k-points of its own for the field's response): 7.4 min on 16 vCPUs (Intel Xeon).", "Together these used 4.0 vCPU-hours."]}}